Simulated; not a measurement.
{"formula": "C4H14Br2N2O", "space_group": "C2/c", "property": "band gap", "method": {"name": "HSE06, without phonons or spin–orbit coupling, but for the values that name the coupling", "program": "dft", "known_error": "In our tests on crystals of molecules or rare-gas atoms, HSE06's gap was 2 to 4.6 eV narrower than our G₀W₀'s and 3.8 narrower than one measured band gap, though 0.3 above one edge of absorption."}, "notes": ["Coordinates of k are in the reciprocal axes of the conventional cell."], "structure": {"cell": {"a": 11.438, "b": 5.717, "c": 13.856, "beta": 109.39}, "sites": [["C", "8f", 0.1525, 0.0801, 0.4837], ["C", "8f", 0.2243, 0.4489, 0.4322], ["H", "8f", 0.0491, 0.2159, 0.7243], ["H", "8f", 0.0866, 0.1767, 0.5102], ["H", "8f", 0.0825, 0.2378, 0.342], ["H", "8f", 0.1131, 0.0891, 0.9542], ["H", "8f", 0.1578, 0.457, 0.9589], ["H", "8f", 0.2233, 0.1232, 0.3639], ["H", "8f", 0.2365, 0.4608, 0.8669], ["O", "4e", 0, 0.891, 0.25], ["N", "8f", 0.168, 0.216, 0.3972], ["Br", "8f", 0.1154, 0.4273, 0.1577]], "relaxed_in": "r²SCAN+rVV10", "starting_structure": "a measured one from the Crystallography Open Database"}, "values": {"band_gap_eV": 6.04, "gap_type": "direct", "valence_top_at": "Γ", "conduction_bottom_at": "Γ", "least_direct_gap_eV": 6.04, "band_gap_with_spin_orbit_eV": 5.95}, "ground_state": {"method": "r²SCAN+rVV10", "program": "dft", "energy_above_hull_meV_per_atom": 101, "band_gap_eV": 5.25, "magnetic_order": "none"}, "notes_on_the_results": {"notes": ["The valence bands are as high at a point near k = (0, 0.17, 0), to within 0.01 eV.", "The gap with spin–orbit coupling is HSE06's, less the 0.09 eV that the coupling takes from the gap in r²SCAN on this structure."]}, "run_times": {"this_property": ["HSE06 single point with band energies (46 atoms, 15 k-points, bands at 6 k-points): 13 s on 16 vCPUs (AMD EPYC).", "r²SCAN single point (46 atoms, 24 k-points): 9 s on 4 vCPUs (AMD EPYC).", "r²SCAN single point (46 atoms, 120 k-points): 12 s on 16 vCPUs (AMD EPYC).", "r²SCAN single point with band energies, 2 runs (46 atoms, 24 k-points): 7 s (bands at 15 k-points) and 13 s (bands at 65 k-points) on 16 vCPUs (AMD EPYC).", "r²SCAN+SOC single point with band energies (46 atoms, 24 k-points, with a search for the band edges over many further k-points): 12 s on 16 vCPUs (AMD EPYC).", "Together these used 16 vCPU-minutes.", "Of these, the runs added for a study of the band edges with spin–orbit coupling (methods run: r²SCAN, r²SCAN+SOC) used 12 vCPU-minutes.", "A calculation may also rest on runs that weren't added for it."]}}